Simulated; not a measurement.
{"formula": "Ca2AgNiN2", "space_group": "Pmmm", "property": "relaxed structure and formation energy", "method": {"name": "r²SCAN", "program": "dft", "known_error": "On compounds other than oxides and halides in our tests, it missed measured formation enthalpies by 0.06 eV per atom and volumes by 1.6% on average. Its competing phases and elements may have used any of our builds. Put on one zero, their energies agreed within 0.13 meV per atom in nine of ten, but about one magnetic run in fifty ended in another state."}, "notes": ["A learned potential took the relaxation's first steps, and DFT finished it. No distortion of lower symmetry was looked for, except any that an order of spins or orbitals brings, so the crystal may be unstable against one.", "The hull is built from a list of measured and predicted phases of these elements, in the same method. Most of those were relaxed by a learned potential and then loosely by DFT, which in a few left the potential's cell as it was.", "In our tests the cohesive energies of 22 transition metals missed by 0.4 eV per atom on average, and a compound carries its elements' errors in proportion.", "The states at the Fermi level are averaged over about 0.1 eV.", "A label such as N1 counts that element's sites, in the structure's order.", "Our list of phases has no other structure of this formula, so none was compared."], "structure": {"cell": {"a": 3.488, "b": 4.107, "c": 6.686}, "sites": [["Ag", "1a", 0, 0, 0], ["Ca", "2t", 0.5, 0.5, 0.2519], ["Ni", "1c", 0, 0, 0.5], ["N", "1d", 0.5, 0, 0.5], ["N", "1e", 0, 0.5, 0]], "relaxed_in": "r²SCAN", "before_relaxation": {"source": "a calculated one from the Open Quantum Materials Database", "space_group": "Pmmm", "cell": {"a": 3.512, "b": 4.125, "c": 6.684}, "sites": [["Ag", "1a", 0, 0, 0], ["Ca", "2t", 0.5, 0.5, 0.2521], ["Ni", "1c", 0, 0, 0.5], ["N", "1d", 0.5, 0, 0.5], ["N", "1e", 0, 0.5, 0]]}}, "values": {"formation_energy_eV_per_atom": -0.584, "energy_above_hull_meV_per_atom": 127, "cohesive_energy_eV_per_atom": 4.13, "band_gap_eV": 0.0, "states_at_fermi_level_per_eV_per_atom": 0.21, "unenhanced_sommerfeld_coefficient_mJ_per_K2_per_mol_of_atoms": 0.49, "density_g_per_cm3": 4.76, "volume_Å3_per_atom": 15.96, "magnetic_order": "none", "dimensions_of_bonding": 3, "is_polar": false, "nearest_neighbours_Å": {"Ni–N": 1.74, "Ag–N": 2.05, "Ca–N": 2.42}, "neighbours": {"Ag": "2 N at 2.05 Å (180° apart) and 8 Ca at 3.18 Å", "Ca": "4 N (2 at 2.42 and 2 at 2.64 Å), 4 Ni at 3.16 Å and 4 Ag at 3.18 Å [CaN₄ tetrahedron, angles 92 to 116°]", "Ni": "2 N at 1.74 Å (180° apart) and 8 Ca at 3.16 Å", "N1": "2 Ni at 1.74 Å (180° apart) and 4 Ca at 2.64 Å [NNi₂Ca₄ octahedron, uneven bonds, angles 78 to 102°]", "N2": "2 Ag at 2.05 Å (180° apart) and 4 Ca at 2.42 Å [NAg₂Ca₄ octahedron]"}, "shortest_distances_of_other_pairs_Å": {"Ca–Ca": 3.32, "Ag–Ni": 3.34, "Ag–Ag": 3.49, "Ni–Ni": 3.49}, "lowest_mixture_of_other_formulas": [{"formula": "Ca2NiN2", "space_group": "I4/mmm", "share_of_atoms": 0.833, "formation_energy_eV_per_atom": -0.854}, {"formula": "Ag", "share_of_atoms": 0.167}], "energy_above_that_mixture_meV_per_atom": 127}, "notes_on_the_results": {"notes": ["Through its 4 N, Ca shares edges with 2 Ca, and corners with 8 Ca (Ca–N–Ca 92 to 180°). That count leaves out Ag and Ni.", "The formation energy is relative to fcc Ag, fcc Ca, ferromagnetic fcc Ni and N₂ molecules.", "Weak moments appear on a coarse mesh of k-points, but not on the finest."]}, "run_times": {"relaxation_and_ground_state": ["The learned potential PET-OMat, first guess at the structure, which DFT may not use (6 atoms): 10 s on 4 vCPUs (AMD EPYC).", "r²SCAN single point, 14 runs: from 8 s (6 atoms, 108 k-points, spin-polarised) to 37 s (12 atoms, 168 k-points, spin-polarised, light settings) on 4 vCPUs (AMD EPYC), summing to 4.0 min.", "r²SCAN relaxation (6 atoms, 392 k-points, spin-polarised, 5 steps): 11 s on 16 vCPUs (AMD EPYC).", "r²SCAN single point with band energies (6 atoms, 448 k-points, bands at 366 k-points): 6 s on 16 vCPUs (AMD EPYC).", "Together these used 21 vCPU-minutes."]}}